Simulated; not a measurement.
{"formula": "Ca8AsP3I4", "space_group": "R-3m", "property": "point defect", "of": {"defect": "interstitial H"}, "method": {"name": "r²SCAN+rVV10 supercell at one k-point, searched from several starting structures in PBEsol, corrected for its size, and set against HSE06's band edges", "program": "VASP 6.6.1, with our DFT code for the band edges and the permittivity, and pydefect 0.10.1 for the correction", "known_error": "Hydrogen's levels were 0.07 eV from measured ones on average in eight semiconductors; formation energies were 0.5 eV off for Schottky and Frenkel pairs, nearly all in halides, and a like calculation of neutral oxygen vacancies was 0.8 eV off."}, "notes": ["Charges from +1 to −1 were calculated, in a supercell of 64 atoms whose images lie 12.4 Å apart. There, at one mean-value k-point, away from Γ, VASP relaxed 15 defect structures with PBEsol, and then, with r²SCAN+rVV10, the best at each charge that the defect held. A relaxation stops, often at its first step in the second functional, once it is predicted to gain under 4 meV more in the first or 8 meV in the second, and that gain is counted. One that runs out of steps may have up to 50 meV left. The size correction (after Kumagai and Oba) uses a static permittivity of 9.9 to 11.7 by axis.", "Only its likeliest places were calculated, so a lower one may have been missed. Only the nearest neighbours are listed, so longer bonds may be left out.", "The remaining notes are on the crystal's structure and ground state.", "The gap in r²SCAN+rVV10 is typically 20 to 30% too narrow, by our tests."], "structure": {"cell": {"a": 8.6, "c": 22.118}, "sites": [["Ca", "6c", 0, 0, 0.2697], ["Ca", "18h", 0.1648, 0.8352, 0.6026], ["As", "3a", 0, 0, 0], ["P", "9e", 0.5, 0, 0], ["I", "3b", 0, 0, 0.5], ["I", "9d", 0.5, 0, 0.5]], "relaxed_in": "r²SCAN+rVV10", "starting_structure": "a calculated one from the Alexandria database"}, "values": {"host_band_gap_eV": 2.27, "stable_charges": [1, -1], "transition_levels": [{"charges": "+1/-1", "above_valence_band_eV": 1.41, "below_conduction_band_eV": 0.85}], "formation_energy_with_fermi_level_at_valence_band_top_eV": {"+1": -0.04, "-1": 2.79}, "formation_energy_with_fermi_level_in_mid_gap_eV": 1.1, "growth_for_these_energies": {"favours_the_defect": "most", "chemical_potentials_from_elements_at_0_K_eV": {"H": -0.71}, "in_equilibrium_with": ["H₂ gas at 1000 K and 1 bar"]}}, "ground_state": {"method": "r²SCAN+rVV10", "program": "our DFT code", "energy_above_hull_meV_per_atom": 1, "magnetic_order": "none"}, "notes_on_the_results": {"notes": ["Aligned by the mean electrostatic potential, HSE06's valence-band top lies 0.25 eV below r²SCAN+rVV10's, and its conduction-band bottom 0.19 eV above r²SCAN+rVV10's, whose gap is 1.83 eV with the supercell's settings. These values leave out spin–orbit coupling, which narrows the ground state's gap by 0.06 eV. Unless it is said below, a deep level stays put while those edges move, so its depth changes by that edge's shift.", "The level (+1/−1) takes more than one electron at once (negative U), and there the charge 0 lies 0.24 eV higher with its electron self-trapped (and its self-interaction taken out).", "At a charge of +1, it has 1 P at 1.45 Å. At a charge of −1, it has 4 Ca at 2.25 to 2.29 Å.", "The following capture's numbers are only for information, and aren't settled, since one of its two states is never stable. At a charge of 0 the defect can capture a hole from the valence-band top, which frees 1.65 eV. The atoms then move, by 3.8 amu^½ Å in mass-weighted distance, and give 1.14 eV to phonons, so the emission peaks at 0.51 eV. Of that relaxation, 0.14 eV is the correction for the cell's size, mostly for the ions' polarisation beyond it. The motion and its forces are only those within the cell. By the forces that set off that motion, the phonons' mean energy is 116 meV, and so the Huang–Rhys factor is 9.8. That makes the band 0.86 eV wide at half its height in the cold, and 0.87 eV at 300 K. The two states' parabolas cross 0.06 eV up, which is the classical barrier to capture without light. Any error in HSE06's gap passes into these energies. This capture is at the level (+1/0), 1.65 eV above the valence-band top and 0.62 eV below the conduction-band bottom. That isn't among the levels above, since the state at a charge of 0 misses being stable by 0.24 eV where it comes nearest. In that state the electron traps itself. 35% of its orbital is on one P, with 18% on one H nearby. The P's bond to H, of 1.45 Å, lengthens by 0.34 Å, and its 6 bonds to Ca, of 2.95 to 3.00 Å, shorten by between 0.08 and 0.11 Å.", "With the Fermi level at the valence-band top, the formation energy is 1.61 eV at a charge of 0. By these runs that charge is never stable.", "H₂ is taken as no richer than at 1000 K and 1 bar, and all else is at 0 K. Steam and hydrogen's other gaseous compounds are counted only as solids at 0 K, so in a crystal that hydrogen reduces easily the true formation energy is higher. With the Fermi level less than 0.04 eV above the valence-band top its energy is below zero, so it would form until it had pushed the Fermi level back."]}, "run_times": {"this_property": ["Our DFT code, r²SCAN single point, 2 runs (16 atoms): 11 s (25 k-points) and 24 s (108 k-points) on 4 vCPUs (Intel Xeon).", "Our DFT code, r²SCAN single point with band energies (16 atoms, 25 k-points, bands at 35 k-points): 10 s on 16 vCPUs (Intel Xeon).", "Our DFT code, r²SCAN single point with band energies, 2 runs (16 atoms): 10 s (25 k-points, bands at 3 k-points) and 22 s (50 k-points, bands at 4 k-points) on 4 vCPUs (Intel Xeon).", "Our DFT code, HSE06 single point (16 atoms, 25 k-points): 54 s on 16 vCPUs (Intel Xeon).", "Our DFT code, r²SCAN DFPT Γ-point phonons, permittivity and Born charges with their ground state (16 atoms, 50 k-points, further k-points of its own for the field's response): 1.8 min on 16 vCPUs (Intel Xeon).", "pydefect, finite-size charge corrections, 20 runs: 2 to 3 s each on 4 vCPUs (AMD EPYC), summing to 43 s.", "Its runs, timed or not, include those on the perfect crystal, and any on an element, but not those behind its hull of competing phases."]}}